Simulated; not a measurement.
{"material": "amorphous Ba₀.₈Si₀.₂O₁.₂ on GaN", "family": "amorphous insulators on GaN and silicon carbide", "design": {"channel": "GaN", "host": "Ba", "guest": "Si", "share": 0.2, "nitrogen": 0}, "what": "one periodic stack of amorphous Ba₀.₈Si₀.₂O₁.₂ and GaN(0001), with two interfaces", "formula": "Ba36Ga120H18N120O63Si9", "method": "Quenched from the melt with the learned potential PET-MAD, and partly relaxed in r²SCAN with the channel's inner planes held. The barriers use this stack's line-up, HSE06 edges for the channel, and dielectric-dependent PBE0 edges for the vibrating glass. The channel is two mirrored halves, whose backs are capped with hydrogen and face each other across a gap.", "check_against_measurements": {"summary": "Barriers for holes were compared with 18 photoemission values from three groups, mostly of simple oxides on GaN. A change of insulator within one group's values was 0.63 eV off, against 1.03 eV for predicting no change, but among the metal oxides alone it was hardly better than predicting no change. Barriers for electrons failed the same check (1.6 eV off, no better than no change), and oxynitrides, the interface's own dipole and the other properties are unchecked.", "properties": {"barrier for holes": {"bar": "missed, with an error in a change of 0.63 eV, where 0.5 was allowed and predicting no change gives 1.03", "least_change_taken_as_resolved": "0.65 eV"}}, "failed": {"barrier for electrons": "an error in a change of 1.63 eV, against a bar of 0.50 and 1.60 for predicting no change"}}, "known_limit": "Against 12 measured cases on GaN and SiC, ten of this method's conduction edges were within about 0.8 eV, as often high as low. MgO's was about 3 eV too low, and that of an oxide of Al and Ti 1.5 eV too high. So a change in the barrier for electrons between insulators was no better than predicting none.", "caveats": ["By our own rule, a cell is partly crystallised if its cations' strongest Bragg peak is over half a perfect crystal's. Glassy ones have 0.15 to 0.4 of it, and some lie between.", "The hybrid's gaps of these glasses can miss those of real films by about 2 eV either way. Silica's is 9.9 eV against a measured 8.9 (Afanas'ev and Stesmans, 2000), and MgO's barriers on GaN are 2.3 eV for holes and 0.1 for electrons, against a measured 1.2 and 2.8 (Supardan and colleagues, 2019)."], "quench_ps": 13.8, "partly_crystallised": false, "strongest_bragg_peak_of_the_cations": 0.263, "barriers_ev": {"electrons": 0.767, "holes": 0.987}, "r2scan_gap_at_one_k_point_ev": 2.339, "largest_force_left_ev_angstrom": 0.072, "structure_from_learned_potential": {"lattice_angstrom": [[9.567, 5.524, 0.0], [-9.567, 5.524, 0.0], [0.0, 0.0, 51.111]], "sites_fractional": [["Ga", 0.0029, 0.5137, 0.5499], ["Ga", 0.1606, 0.8422, 0.5505], ["Ga", 0.9976, 0.9977, 0.5432], ["Ga", 0.1722, 0.334, 0.5523], ["Ga", 0.3357, 0.6686, 0.5518], ["Ga", 0.3428, 0.1687, 0.5504], ["Ga", 0.5127, 0.4984, 0.5431], ["Ga", 0.6702, 0.8308, 0.5507], ["Ga", 0.5057, 0.001, 0.5511], ["Ga", 0.6673, 0.3517, 0.5459], ["Ga", 0.811, 0.6461, 0.5462], ["Ga", 0.8377, 0.1793, 0.5526], ["N", 0.1725, 0.6776, 0.5378], ["N", 0.3359, 0.9998, 0.5375], ["N", 0.169, 0.1644, 0.5377], ["N", 0.3391, 0.4996, 0.538], ["N", 0.5047, 0.8337, 0.5377], ["N", 0.4953, 0.3278, 0.5328], ["N", 0.6651, 0.6722, 0.5331], ["N", 0.8333, 0.0074, 0.5379], ["N", 0.6694, 0.1773, 0.5384], ["N", 0.8395, 0.501, 0.5332], ["N", 0.9853, 0.8233, 0.5365], ["N", 0.0081, 0.3426, 0.5387], ["Ga", 0.1679, 0.6683, 0.4992], ["Ga", 0.3344, 0.9999, 0.4991], ["Ga", 0.1694, 0.1688, 0.4984], ["Ga", 0.3327, 0.5004, 0.4988], ["Ga", 0.5, 0.8328, 0.4993], ["Ga", 0.4991, 0.3315, 0.4959], ["Ga", 0.6671, 0.6687, 0.4961], ["Ga", 0.8311, 0.001, 0.4984], ["Ga", 0.6668, 0.1674, 0.4992], ["Ga", 0.8348, 0.4997, 0.4963], ["Ga", 0.999, 0.8307, 0.4976], ["Ga", 0.0009, 0.3347, 0.4997], ["N", 0.0, 0.5, 0.4856], ["N", 0.1667, 0.8333, 0.4856], ["N", 0.0, 0.0, 0.4856], ["N", 0.1667, 0.3333, 0.4856], ["N", 0.3333, 0.6667, 0.4856], ["N", 0.3333, 0.1667, 0.4856], ["N", 0.5, 0.5, 0.4856], ["N", 0.6667, 0.8333, 0.4856], ["N", 0.5, 0.0, 0.4856], ["N", 0.6667, 0.3333, 0.4856], ["N", 0.8333, 0.6667, 0.4856], ["N", 0.8333, 0.1667, 0.4856], ["Ga", 0.0, 0.5, 0.4473], ["Ga", 0.1667, 0.8333, 0.4473], ["Ga", 0.0, 0.0, 0.4473], ["Ga", 0.1667, 0.3333, 0.4473], ["Ga", 0.3333, 0.6667, 0.4473], ["Ga", 0.3333, 0.1667, 0.4473], ["Ga", 0.5, 0.5, 0.4473], ["Ga", 0.6667, 0.8333, 0.4473], ["Ga", 0.5, 0.0, 0.4473], ["Ga", 0.6667, 0.3333, 0.4473], ["Ga", 0.8333, 0.6667, 0.4473], ["Ga", 0.8333, 0.1667, 0.4473], ["N", 0.1667, 0.6667, 0.4348], ["N", 0.3333, 1.0, 0.4348], ["N", 0.1667, 0.1667, 0.4348], ["N", 0.3333, 0.5, 0.4348], ["N", 0.5, 0.8333, 0.4348], ["N", 0.5, 0.3333, 0.4348], ["N", 0.6667, 0.6667, 0.4348], ["N", 0.8333, 1.0, 0.4348], ["N", 0.6667, 0.1667, 0.4348], ["N", 0.8333, 0.5, 0.4348], ["N", 0.0, 0.8333, 0.4348], ["N", 1.0, 0.3333, 0.4348], ["Ga", 0.1667, 0.6667, 0.3965], ["Ga", 0.3333, 1.0, 0.3965], ["Ga", 0.1667, 0.1667, 0.3965], ["Ga", 0.3333, 0.5, 0.3965], ["Ga", 0.5, 0.8333, 0.3965], ["Ga", 0.5, 0.3333, 0.3965], ["Ga", 0.6667, 0.6667, 0.3965], ["Ga", 0.8333, 1.0, 0.3965], ["Ga", 0.6667, 0.1667, 0.3965], ["Ga", 0.8333, 0.5, 0.3965], ["Ga", 0.0, 0.8333, 0.3965], ["Ga", 1.0, 0.3333, 0.3965], ["N", 0.0, 0.5, 0.384], ["N", 0.1667, 0.8333, 0.384], ["N", 0.0, 0.0, 0.384], ["N", 0.1667, 0.3333, 0.384], ["N", 0.3333, 0.6667, 0.384], ["N", 0.3333, 0.1667, 0.384], ["N", 0.5, 0.5, 0.384], ["N", 0.6667, 0.8333, 0.384], ["N", 0.5, 0.0, 0.384], ["N", 0.6667, 0.3333, 0.384], ["N", 0.8333, 0.6667, 0.384], ["N", 0.8333, 0.1667, 0.384], ["Ga", 0.0, 0.5, 0.3457], ["Ga", 0.1667, 0.8333, 0.3457], ["Ga", 0.0, 0.0, 0.3457], ["Ga", 0.1667, 0.3333, 0.3457], ["Ga", 0.3333, 0.6667, 0.3457], ["Ga", 0.3333, 0.1667, 0.3457], ["Ga", 0.5, 0.5, 0.3457], ["Ga", 0.6667, 0.8333, 0.3457], ["Ga", 0.5, 0.0, 0.3457], ["Ga", 0.6667, 0.3333, 0.3457], ["Ga", 0.8333, 0.6667, 0.3457], ["Ga", 0.8333, 0.1667, 0.3457], ["N", 0.1667, 0.6667, 0.3332], ["N", 0.3333, 1.0, 0.3332], ["N", 0.1667, 0.1667, 0.3332], ["N", 0.3333, 0.5, 0.3332], ["N", 0.5, 0.8333, 0.3332], ["N", 0.5, 0.3333, 0.3332], ["N", 0.6667, 0.6667, 0.3332], ["N", 0.8333, 1.0, 0.3332], ["N", 0.6667, 0.1667, 0.3332], ["N", 0.8333, 0.5, 0.3332], ["N", 0.0, 0.8333, 0.3332], ["N", 1.0, 0.3333, 0.3332], ["H", 0.3333, 1.0, 0.3132], ["H", 0.1667, 0.1667, 0.3132], ["H", 0.3333, 0.5, 0.3132], ["H", 0.5, 0.8333, 0.3132], ["H", 0.6667, 0.6667, 0.3132], ["H", 0.6667, 0.1667, 0.3132], ["H", 0.8333, 0.5, 0.3132], ["H", 0.0, 0.8333, 0.3132], ["H", 1.0, 0.3333, 0.3132], ["Ga", 0.9964, 0.4966, 0.9974], ["Ga", 0.1753, 0.8367, 0.9983], ["Ga", 0.9787, 0.9773, 0.0011], ["Ga", 0.1685, 0.3386, 0.9976], ["Ga", 0.3388, 0.6683, 0.0092], ["Ga", 0.3274, 0.1676, 0.9974], ["Ga", 0.5032, 0.5187, 0.002], ["Ga", 0.6588, 0.8115, 0.0006], ["Ga", 0.5087, 0.0039, 0.9965], ["Ga", 0.6655, 0.3487, 0.9969], ["Ga", 0.8412, 0.6858, 0.0035], ["Ga", 0.8371, 0.1601, 0.998], ["N", 0.1674, 0.6645, 0.0118], ["N", 0.3413, 0.0056, 0.0107], ["N", 0.1531, 0.1596, 0.01], ["N", 0.3302, 0.4972, 0.0148], ["N", 0.5048, 0.8376, 0.0133], ["N", 0.4941, 0.3399, 0.0108], ["N", 0.6717, 0.6635, 0.0167], ["N", 0.8201, 0.9897, 0.0132], ["N", 0.6724, 0.1771, 0.0095], ["N", 0.837, 0.5098, 0.0112], ["N", 0.0161, 0.8371, 0.015], ["N", 0.9998, 0.3329, 0.0114], ["Ga", 0.1634, 0.6662, 0.0509], ["Ga", 0.3348, 0.0011, 0.0493], ["Ga", 0.165, 0.1657, 0.0493], ["Ga", 0.3323, 0.4968, 0.0525], ["Ga", 0.5037, 0.8376, 0.0516], ["Ga", 0.4995, 0.3335, 0.0497], ["Ga", 0.6672, 0.6665, 0.0532], ["Ga", 0.8319, 0.9996, 0.0509], ["Ga", 0.668, 0.1687, 0.0488], ["Ga", 0.8334, 0.5003, 0.05], ["Ga", 0.0027, 0.8344, 0.0521], ["Ga", 0.0001, 0.3332, 0.0497], ["N", 0.0, 0.5, 0.0633], ["N", 0.1667, 0.8333, 0.0633], ["N", 0.0, 0.0, 0.0633], ["N", 0.1667, 0.3333, 0.0633], ["N", 0.3333, 0.6667, 0.0633], ["N", 0.3333, 0.1667, 0.0633], ["N", 0.5, 0.5, 0.0633], ["N", 0.6667, 0.8333, 0.0633], ["N", 0.5, 0.0, 0.0633], ["N", 0.6667, 0.3333, 0.0633], ["N", 0.8333, 0.6667, 0.0633], ["N", 0.8333, 0.1667, 0.0633], ["Ga", 0.0, 0.5, 0.1016], ["Ga", 0.1667, 0.8333, 0.1016], ["Ga", 0.0, 0.0, 0.1016], ["Ga", 0.1667, 0.3333, 0.1016], ["Ga", 0.3333, 0.6667, 0.1016], ["Ga", 0.3333, 0.1667, 0.1016], ["Ga", 0.5, 0.5, 0.1016], ["Ga", 0.6667, 0.8333, 0.1016], ["Ga", 0.5, 0.0, 0.1016], ["Ga", 0.6667, 0.3333, 0.1016], ["Ga", 0.8333, 0.6667, 0.1016], ["Ga", 0.8333, 0.1667, 0.1016], ["N", 0.1667, 0.6667, 0.1142], ["N", 0.3333, 1.0, 0.1142], ["N", 0.1667, 0.1667, 0.1142], ["N", 0.3333, 0.5, 0.1142], ["N", 0.5, 0.8333, 0.1142], ["N", 0.5, 0.3333, 0.1142], ["N", 0.6667, 0.6667, 0.1142], ["N", 0.8333, 1.0, 0.1142], ["N", 0.6667, 0.1667, 0.1142], ["N", 0.8333, 0.5, 0.1142], ["N", 0.0, 0.8333, 0.1142], ["N", 1.0, 0.3333, 0.1142], ["Ga", 0.1667, 0.6667, 0.1524], ["Ga", 0.3333, 1.0, 0.1524], ["Ga", 0.1667, 0.1667, 0.1524], ["Ga", 0.3333, 0.5, 0.1524], ["Ga", 0.5, 0.8333, 0.1524], ["Ga", 0.5, 0.3333, 0.1524], ["Ga", 0.6667, 0.6667, 0.1524], ["Ga", 0.8333, 1.0, 0.1524], ["Ga", 0.6667, 0.1667, 0.1524], ["Ga", 0.8333, 0.5, 0.1524], ["Ga", 0.0, 0.8333, 0.1524], ["Ga", 1.0, 0.3333, 0.1524], ["N", 0.0, 0.5, 0.165], ["N", 0.1667, 0.8333, 0.165], ["N", 0.0, 0.0, 0.165], ["N", 0.1667, 0.3333, 0.165], ["N", 0.3333, 0.6667, 0.165], ["N", 0.3333, 0.1667, 0.165], ["N", 0.5, 0.5, 0.165], ["N", 0.6667, 0.8333, 0.165], ["N", 0.5, 0.0, 0.165], ["N", 0.6667, 0.3333, 0.165], ["N", 0.8333, 0.6667, 0.165], ["N", 0.8333, 0.1667, 0.165], ["Ga", 0.0, 0.5, 0.2033], ["Ga", 0.1667, 0.8333, 0.2033], ["Ga", 0.0, 0.0, 0.2033], ["Ga", 0.1667, 0.3333, 0.2033], ["Ga", 0.3333, 0.6667, 0.2033], ["Ga", 0.3333, 0.1667, 0.2033], ["Ga", 0.5, 0.5, 0.2033], ["Ga", 0.6667, 0.8333, 0.2033], ["Ga", 0.5, 0.0, 0.2033], ["Ga", 0.6667, 0.3333, 0.2033], ["Ga", 0.8333, 0.6667, 0.2033], ["Ga", 0.8333, 0.1667, 0.2033], ["N", 0.1667, 0.6667, 0.2158], ["N", 0.3333, 1.0, 0.2158], ["N", 0.1667, 0.1667, 0.2158], ["N", 0.3333, 0.5, 0.2158], ["N", 0.5, 0.8333, 0.2158], ["N", 0.5, 0.3333, 0.2158], ["N", 0.6667, 0.6667, 0.2158], ["N", 0.8333, 1.0, 0.2158], ["N", 0.6667, 0.1667, 0.2158], ["N", 0.8333, 0.5, 0.2158], ["N", 0.0, 0.8333, 0.2158], ["N", 1.0, 0.3333, 0.2158], ["H", 0.3333, 1.0, 0.2357], ["H", 0.1667, 0.1667, 0.2357], ["H", 0.3333, 0.5, 0.2357], ["H", 0.5, 0.8333, 0.2357], ["H", 0.6667, 0.6667, 0.2357], ["H", 0.6667, 0.1667, 0.2357], ["H", 0.8333, 0.5, 0.2357], ["H", 0.0, 0.8333, 0.2357], ["H", 1.0, 0.3333, 0.2357], ["O", 0.731, 0.052, 0.8992], ["Ba", 0.6148, 0.2302, 0.6079], ["Ba", 0.554, 0.3259, 0.8699], ["Ba", 0.2494, 0.6311, 0.9467], ["Ba", 0.0341, 0.4102, 0.611], ["Ba", 0.2204, 0.1443, 0.8151], ["O", 0.9932, 0.4956, 0.9615], ["Ba", 0.8159, 0.7403, 0.8032], ["O", 0.8794, 0.5993, 0.891], ["O", 0.4335, 0.0495, 0.6433], ["O", 0.4779, 0.9929, 0.767], ["Ba", 0.4625, 0.5336, 0.6032], ["Ba", 0.7892, 0.3187, 0.8128], ["O", 0.8585, 0.826, 0.9754], ["O", 0.8673, 0.1302, 0.9637], ["O", 0.1336, 0.8962, 0.5838], ["O", 0.6844, 0.4395, 0.7828], ["O", 0.4436, 0.7164, 0.905], ["O", 0.9756, 0.5532, 0.5837], ["O", 0.3129, 0.1746, 0.9621], ["Ba", 0.5097, 0.203, 0.7449], ["O", 0.1673, 0.8159, 0.9629], ["O", 0.5526, 0.5352, 0.8123], ["O", 0.7349, 0.7689, 0.7532], ["O", 0.2542, 0.684, 0.79], ["O", 0.5841, 0.4974, 0.6862], ["O", 0.7074, 0.7952, 0.5842], ["O", 0.7936, 0.7281, 0.8571], ["O", 0.3018, 0.6825, 0.8601], ["O", 0.5288, 0.9965, 0.5864], ["Ba", 0.9983, 0.9602, 0.7433], ["O", 0.393, 0.366, 0.6473], ["O", 0.8317, 0.154, 0.7806], ["Ba", 0.926, 0.6747, 0.9425], ["O", 0.6668, 0.3936, 0.9621], ["O", 0.5457, 0.6465, 0.6494], ["Ba", 0.0991, 0.4208, 0.8545], ["O", 0.419, 0.7095, 0.7221], ["O", 0.1763, 0.8502, 0.814], ["O", 0.6854, 0.1713, 0.8561], ["Si", 0.6244, 0.0844, 0.8832], ["Si", 0.4673, 0.5006, 0.6669], ["O", 0.3231, 0.2357, 0.9022], ["Ba", 0.9119, 0.7194, 0.6081], ["Ba", 0.4589, 0.9316, 0.8134], ["Ba", 0.1494, 0.9549, 0.674], ["O", 0.2992, 0.3426, 0.8564], ["O", 0.0184, 0.5708, 0.8211], ["Ba", 0.582, 0.2512, 0.6767], ["O", 0.085, 0.2337, 0.8897], ["Si", 0.2949, 0.5558, 0.7111], ["O", 0.2542, 0.4418, 0.7342], ["Si", 0.3658, 0.776, 0.8867], ["O", 0.5267, 0.9809, 0.9616], ["O", 0.6695, 0.972, 0.6832], ["Ba", 0.6651, 0.9601, 0.7394], ["O", 0.9722, 0.7774, 0.7064], ["O", 0.5776, 0.1709, 0.9024], ["Ba", 0.4703, 0.422, 0.9403], ["O", 0.7413, 0.9431, 0.8163], ["Ba", 0.4295, 0.5849, 0.7686], ["Ba", 0.5022, 0.6156, 0.8572], ["O", 0.4032, 0.216, 0.5839], ["Ba", 0.0866, 0.1559, 0.9403], ["Ba", 0.957, 0.5552, 0.678], ["Ba", 0.2084, 0.1444, 0.6141], ["Ba", 0.3571, 0.0182, 0.933], ["Ba", 0.7823, 0.2712, 0.9386], ["O", 0.8434, 0.8117, 0.9067], ["O", 0.9715, 0.1981, 0.8251], ["Ba", 0.296, 0.8393, 0.6098], ["O", 0.0831, 0.7456, 0.645], ["O", 0.8417, 0.1914, 0.5883], ["Ba", 0.8742, 0.0038, 0.8659], ["O", 0.9796, 0.0197, 0.7915], ["O", 0.0219, 0.6884, 0.774], ["Si", 0.2163, 0.2182, 0.8787], ["O", 0.4053, 0.3295, 0.7789], ["O", 0.1544, 0.0655, 0.8639], ["O", 0.7612, 0.336, 0.7207], ["O", 0.5178, 0.2714, 0.8197], ["Ba", 0.9042, 0.1691, 0.675], ["O", 0.3664, 0.0174, 0.708], ["Ba", 0.2514, 0.806, 0.7415], ["Ba", 0.4234, 0.8595, 0.6761], ["Si", 0.8779, 0.0775, 0.8028], ["Ba", 0.7212, 0.968, 0.6153], ["Ba", 0.6722, 0.8703, 0.9374], ["O", 0.3267, 0.6484, 0.5873], ["Ba", 0.9819, 0.3323, 0.7426], ["O", 0.1586, 0.5724, 0.7046], ["O", 0.3446, 0.5131, 0.684], ["O", 0.6212, 0.5591, 0.8947], ["Si", 0.1165, 0.6941, 0.7998], ["Si", 0.539, 0.3939, 0.7988], ["O", 0.218, 0.3876, 0.9631], ["Ba", 0.0919, 0.7869, 0.8628], ["O", 0.2424, 0.7826, 0.9028], ["O", 0.8207, 0.3307, 0.6489], ["O", 0.4809, 0.9342, 0.8748], ["O", 0.9272, 0.1074, 0.7216], ["Ba", 0.7495, 0.7899, 0.6829], ["O", 0.5343, 0.6565, 0.974], ["O", 0.1863, 0.3236, 0.5879], ["Ba", 0.8, 0.576, 0.739], ["O", 0.9426, 0.9848, 0.6485], ["O", 0.6696, 0.5008, 0.571], ["Si", 0.7845, 0.6738, 0.8877]]}, "structure_after_r2scan": {"lattice_angstrom": [[9.567, 5.524, 0.0], [-9.567, 5.524, 0.0], [0.0, 0.0, 51.111]], "sites_fractional": [["Ga", 0.0035, 0.5131, 0.5501], ["Ga", 0.1599, 0.8418, 0.5505], ["Ga", 0.9964, 0.9964, 0.5435], ["Ga", 0.1688, 0.3316, 0.5525], ["Ga", 0.3378, 0.6671, 0.552], ["Ga", 0.3411, 0.1692, 0.5505], ["Ga", 0.5118, 0.4976, 0.5432], ["Ga", 0.6713, 0.8302, 0.5504], ["Ga", 0.502, 0.9985, 0.5512], ["Ga", 0.6678, 0.3516, 0.5466], ["Ga", 0.8111, 0.6465, 0.5462], ["Ga", 0.8342, 0.1759, 0.5523], ["N", 0.174, 0.6775, 0.5381], ["N", 0.3341, 0.0001, 0.5374], ["N", 0.1675, 0.1637, 0.5376], ["N", 0.3376, 0.4971, 0.538], ["N", 0.5052, 0.8333, 0.5376], ["N", 0.4963, 0.3277, 0.533], ["N", 0.6644, 0.6705, 0.533], ["N", 0.833, 0.0065, 0.5374], ["N", 0.6666, 0.1755, 0.5385], ["N", 0.8397, 0.5009, 0.5335], ["N", 0.9852, 0.8227, 0.5364], ["N", 0.0055, 0.3408, 0.5388], ["Ga", 0.1681, 0.6685, 0.4995], ["Ga", 0.3343, 0.0001, 0.4992], ["Ga", 0.169, 0.1686, 0.4985], ["Ga", 0.3325, 0.5, 0.4989], ["Ga", 0.5002, 0.8329, 0.4994], ["Ga", 0.4993, 0.3315, 0.4961], ["Ga", 0.6671, 0.6685, 0.4961], ["Ga", 0.8313, 0.0011, 0.4984], ["Ga", 0.6664, 0.1675, 0.4994], ["Ga", 0.8348, 0.4996, 0.4966], ["Ga", 0.9987, 0.8306, 0.4976], ["Ga", 0.0006, 0.3345, 0.4998], ["N", 0.0, 0.5, 0.4856], ["N", 0.1667, 0.8333, 0.4856], ["N", 0.0, 0.0, 0.4856], ["N", 0.1667, 0.3333, 0.4856], ["N", 0.3333, 0.6667, 0.4856], ["N", 0.3333, 0.1667, 0.4856], ["N", 0.5, 0.5, 0.4856], ["N", 0.6667, 0.8333, 0.4856], ["N", 0.5, 0.0, 0.4856], ["N", 0.6667, 0.3333, 0.4856], ["N", 0.8333, 0.6667, 0.4856], ["N", 0.8333, 0.1667, 0.4856], ["Ga", 0.0, 0.5, 0.4473], ["Ga", 0.1667, 0.8333, 0.4473], ["Ga", 0.0, 0.0, 0.4473], ["Ga", 0.1667, 0.3333, 0.4473], ["Ga", 0.3333, 0.6667, 0.4473], ["Ga", 0.3333, 0.1667, 0.4473], ["Ga", 0.5, 0.5, 0.4473], ["Ga", 0.6667, 0.8333, 0.4473], ["Ga", 0.5, 0.0, 0.4473], ["Ga", 0.6667, 0.3333, 0.4473], ["Ga", 0.8333, 0.6667, 0.4473], ["Ga", 0.8333, 0.1667, 0.4473], ["N", 0.1667, 0.6667, 0.4348], ["N", 0.3333, 1.0, 0.4348], ["N", 0.1667, 0.1667, 0.4348], ["N", 0.3333, 0.5, 0.4348], ["N", 0.5, 0.8333, 0.4348], ["N", 0.5, 0.3333, 0.4348], ["N", 0.6667, 0.6667, 0.4348], ["N", 0.8333, 1.0, 0.4348], ["N", 0.6667, 0.1667, 0.4348], ["N", 0.8333, 0.5, 0.4348], ["N", 0.0, 0.8333, 0.4348], ["N", 1.0, 0.3333, 0.4348], ["Ga", 0.1667, 0.6667, 0.3965], ["Ga", 0.3333, 1.0, 0.3965], ["Ga", 0.1667, 0.1667, 0.3965], ["Ga", 0.3333, 0.5, 0.3965], ["Ga", 0.5, 0.8333, 0.3965], ["Ga", 0.5, 0.3333, 0.3965], ["Ga", 0.6667, 0.6667, 0.3965], ["Ga", 0.8333, 1.0, 0.3965], ["Ga", 0.6667, 0.1667, 0.3965], ["Ga", 0.8333, 0.5, 0.3965], ["Ga", 0.0, 0.8333, 0.3965], ["Ga", 1.0, 0.3333, 0.3965], ["N", 0.0, 0.5, 0.384], ["N", 0.1667, 0.8333, 0.384], ["N", 0.0, 0.0, 0.384], ["N", 0.1667, 0.3333, 0.384], ["N", 0.3333, 0.6667, 0.384], ["N", 0.3333, 0.1667, 0.384], ["N", 0.5, 0.5, 0.384], ["N", 0.6667, 0.8333, 0.384], ["N", 0.5, 0.0, 0.384], ["N", 0.6667, 0.3333, 0.384], ["N", 0.8333, 0.6667, 0.384], ["N", 0.8333, 0.1667, 0.384], ["Ga", 0.0, 0.5, 0.3457], ["Ga", 0.1667, 0.8333, 0.3457], ["Ga", 0.0, 0.0, 0.3457], ["Ga", 0.1667, 0.3333, 0.3457], ["Ga", 0.3333, 0.6667, 0.3457], ["Ga", 0.3333, 0.1667, 0.3457], ["Ga", 0.5, 0.5, 0.3457], ["Ga", 0.6667, 0.8333, 0.3457], ["Ga", 0.5, 0.0, 0.3457], ["Ga", 0.6667, 0.3333, 0.3457], ["Ga", 0.8333, 0.6667, 0.3457], ["Ga", 0.8333, 0.1667, 0.3457], ["N", 0.1667, 0.6667, 0.3332], ["N", 0.3333, 1.0, 0.3332], ["N", 0.1667, 0.1667, 0.3332], ["N", 0.3333, 0.5, 0.3332], ["N", 0.5, 0.8333, 0.3332], ["N", 0.5, 0.3333, 0.3332], ["N", 0.6667, 0.6667, 0.3332], ["N", 0.8333, 1.0, 0.3332], ["N", 0.6667, 0.1667, 0.3332], ["N", 0.8333, 0.5, 0.3332], ["N", 0.0, 0.8333, 0.3332], ["N", 1.0, 0.3333, 0.3332], ["H", 0.3333, 1.0, 0.3132], ["H", 0.1667, 0.1667, 0.3132], ["H", 0.3333, 0.5, 0.3132], ["H", 0.5, 0.8333, 0.3132], ["H", 0.6667, 0.6667, 0.3132], ["H", 0.6667, 0.1667, 0.3132], ["H", 0.8333, 0.5, 0.3132], ["H", 0.0, 0.8333, 0.3132], ["H", 1.0, 0.3333, 0.3132], ["Ga", 0.9949, 0.4943, 0.9975], ["Ga", 0.173, 0.8348, 0.9982], ["Ga", 0.9781, 0.9768, 0.0012], ["Ga", 0.1671, 0.337, 0.9977], ["Ga", 0.3397, 0.6676, 0.0084], ["Ga", 0.3259, 0.1657, 0.9974], ["Ga", 0.5021, 0.5175, 0.0019], ["Ga", 0.6603, 0.8118, 0.0004], ["Ga", 0.5073, 0.0041, 0.9964], ["Ga", 0.6644, 0.3487, 0.9971], ["Ga", 0.8398, 0.685, 0.0035], ["Ga", 0.8364, 0.1588, 0.9983], ["N", 0.1674, 0.6632, 0.0116], ["N", 0.3396, 0.0039, 0.0107], ["N", 0.1524, 0.1587, 0.0101], ["N", 0.3293, 0.4961, 0.0147], ["N", 0.5053, 0.8379, 0.0129], ["N", 0.4927, 0.3388, 0.0108], ["N", 0.6701, 0.6626, 0.0167], ["N", 0.8205, 0.9893, 0.0135], ["N", 0.6719, 0.1771, 0.0095], ["N", 0.8363, 0.5096, 0.0113], ["N", 0.0147, 0.8362, 0.015], ["N", 0.9989, 0.3315, 0.0116], ["Ga", 0.1637, 0.6661, 0.0507], ["Ga", 0.3346, 0.0009, 0.0493], ["Ga", 0.1647, 0.1655, 0.0493], ["Ga", 0.3322, 0.4969, 0.0523], ["Ga", 0.5035, 0.8375, 0.0514], ["Ga", 0.4991, 0.3335, 0.0496], ["Ga", 0.667, 0.6665, 0.0532], ["Ga", 0.8319, 0.9995, 0.051], ["Ga", 0.6679, 0.1687, 0.0488], ["Ga", 0.8334, 0.5006, 0.05], ["Ga", 0.0027, 0.8344, 0.052], ["Ga", 0.0, 0.333, 0.0497], ["N", 0.0, 0.5, 0.0633], ["N", 0.1667, 0.8333, 0.0633], ["N", 0.0, 0.0, 0.0633], ["N", 0.1667, 0.3333, 0.0633], ["N", 0.3333, 0.6667, 0.0633], ["N", 0.3333, 0.1667, 0.0633], ["N", 0.5, 0.5, 0.0633], ["N", 0.6667, 0.8333, 0.0633], ["N", 0.5, 0.0, 0.0633], ["N", 0.6667, 0.3333, 0.0633], ["N", 0.8333, 0.6667, 0.0633], ["N", 0.8333, 0.1667, 0.0633], ["Ga", 0.0, 0.5, 0.1016], ["Ga", 0.1667, 0.8333, 0.1016], ["Ga", 0.0, 0.0, 0.1016], ["Ga", 0.1667, 0.3333, 0.1016], ["Ga", 0.3333, 0.6667, 0.1016], ["Ga", 0.3333, 0.1667, 0.1016], ["Ga", 0.5, 0.5, 0.1016], ["Ga", 0.6667, 0.8333, 0.1016], ["Ga", 0.5, 0.0, 0.1016], ["Ga", 0.6667, 0.3333, 0.1016], ["Ga", 0.8333, 0.6667, 0.1016], ["Ga", 0.8333, 0.1667, 0.1016], ["N", 0.1667, 0.6667, 0.1142], ["N", 0.3333, 1.0, 0.1142], ["N", 0.1667, 0.1667, 0.1142], ["N", 0.3333, 0.5, 0.1142], ["N", 0.5, 0.8333, 0.1142], ["N", 0.5, 0.3333, 0.1142], ["N", 0.6667, 0.6667, 0.1142], ["N", 0.8333, 1.0, 0.1142], ["N", 0.6667, 0.1667, 0.1142], ["N", 0.8333, 0.5, 0.1142], ["N", 0.0, 0.8333, 0.1142], ["N", 1.0, 0.3333, 0.1142], ["Ga", 0.1667, 0.6667, 0.1524], ["Ga", 0.3333, 1.0, 0.1524], ["Ga", 0.1667, 0.1667, 0.1524], ["Ga", 0.3333, 0.5, 0.1524], ["Ga", 0.5, 0.8333, 0.1524], ["Ga", 0.5, 0.3333, 0.1524], ["Ga", 0.6667, 0.6667, 0.1524], ["Ga", 0.8333, 1.0, 0.1524], ["Ga", 0.6667, 0.1667, 0.1524], ["Ga", 0.8333, 0.5, 0.1524], ["Ga", 0.0, 0.8333, 0.1524], ["Ga", 1.0, 0.3333, 0.1524], ["N", 0.0, 0.5, 0.165], ["N", 0.1667, 0.8333, 0.165], ["N", 0.0, 0.0, 0.165], ["N", 0.1667, 0.3333, 0.165], ["N", 0.3333, 0.6667, 0.165], ["N", 0.3333, 0.1667, 0.165], ["N", 0.5, 0.5, 0.165], ["N", 0.6667, 0.8333, 0.165], ["N", 0.5, 0.0, 0.165], ["N", 0.6667, 0.3333, 0.165], ["N", 0.8333, 0.6667, 0.165], ["N", 0.8333, 0.1667, 0.165], ["Ga", 0.0, 0.5, 0.2033], ["Ga", 0.1667, 0.8333, 0.2033], ["Ga", 0.0, 0.0, 0.2033], ["Ga", 0.1667, 0.3333, 0.2033], ["Ga", 0.3333, 0.6667, 0.2033], ["Ga", 0.3333, 0.1667, 0.2033], ["Ga", 0.5, 0.5, 0.2033], ["Ga", 0.6667, 0.8333, 0.2033], ["Ga", 0.5, 0.0, 0.2033], ["Ga", 0.6667, 0.3333, 0.2033], ["Ga", 0.8333, 0.6667, 0.2033], ["Ga", 0.8333, 0.1667, 0.2033], ["N", 0.1667, 0.6667, 0.2158], ["N", 0.3333, 1.0, 0.2158], ["N", 0.1667, 0.1667, 0.2158], ["N", 0.3333, 0.5, 0.2158], ["N", 0.5, 0.8333, 0.2158], ["N", 0.5, 0.3333, 0.2158], ["N", 0.6667, 0.6667, 0.2158], ["N", 0.8333, 1.0, 0.2158], ["N", 0.6667, 0.1667, 0.2158], ["N", 0.8333, 0.5, 0.2158], ["N", 0.0, 0.8333, 0.2158], ["N", 1.0, 0.3333, 0.2158], ["H", 0.3333, 1.0, 0.2357], ["H", 0.1667, 0.1667, 0.2357], ["H", 0.3333, 0.5, 0.2357], ["H", 0.5, 0.8333, 0.2357], ["H", 0.6667, 0.6667, 0.2357], ["H", 0.6667, 0.1667, 0.2357], ["H", 0.8333, 0.5, 0.2357], ["H", 0.0, 0.8333, 0.2357], ["H", 1.0, 0.3333, 0.2357], ["O", 0.7223, 0.0451, 0.8993], ["Ba", 0.5908, 0.213, 0.6097], ["Ba", 0.5422, 0.3158, 0.8692], ["Ba", 0.2421, 0.6259, 0.9466], ["Ba", 0.0124, 0.3909, 0.6118], ["Ba", 0.2076, 0.1237, 0.8153], ["O", 0.9868, 0.4876, 0.9616], ["Ba", 0.8027, 0.722, 0.8026], ["O", 0.8679, 0.5892, 0.8923], ["O", 0.4113, 0.0242, 0.6444], ["O", 0.464, 0.963, 0.7673], ["Ba", 0.4504, 0.509, 0.6035], ["Ba", 0.777, 0.3045, 0.8124], ["O", 0.8533, 0.8236, 0.9756], ["O", 0.8616, 0.1244, 0.964], ["O", 0.1302, 0.893, 0.5838], ["O", 0.6686, 0.4224, 0.7819], ["O", 0.4351, 0.7079, 0.905], ["O", 0.9811, 0.5517, 0.5842], ["O", 0.309, 0.1696, 0.9621], ["Ba", 0.5011, 0.1773, 0.7466], ["O", 0.1597, 0.8108, 0.9628], ["O", 0.536, 0.5157, 0.812], ["O", 0.7279, 0.7525, 0.7544], ["O", 0.2335, 0.659, 0.7905], ["O", 0.5947, 0.4925, 0.6869], ["O", 0.7176, 0.7991, 0.5834], ["O", 0.7831, 0.7155, 0.8575], ["O", 0.2968, 0.6761, 0.8595], ["O", 0.5104, 0.9874, 0.5865], ["Ba", 0.9934, 0.943, 0.7438], ["O", 0.4037, 0.3496, 0.6486], ["O", 0.8167, 0.1359, 0.7804], ["Ba", 0.9138, 0.6618, 0.9429], ["O", 0.6643, 0.3953, 0.9624], ["O", 0.5441, 0.6295, 0.649], ["Ba", 0.0928, 0.41, 0.8527], ["O", 0.4079, 0.6868, 0.7228], ["O", 0.1712, 0.8384, 0.8144], ["O", 0.6756, 0.162, 0.856], ["Si", 0.6153, 0.077, 0.8833], ["Si", 0.4736, 0.4874, 0.6676], ["O", 0.311, 0.2244, 0.9024], ["Ba", 0.9017, 0.7139, 0.6077], ["Ba", 0.4476, 0.9104, 0.8146], ["Ba", 0.1551, 0.9448, 0.674], ["O", 0.2905, 0.3304, 0.8562], ["O", 0.0017, 0.562, 0.822], ["Ba", 0.5698, 0.2308, 0.6781], ["O", 0.0759, 0.2268, 0.8894], ["Si", 0.2864, 0.5355, 0.7105], ["O", 0.2338, 0.4204, 0.7337], ["Si", 0.357, 0.7668, 0.8865], ["O", 0.5228, 0.9858, 0.9612], ["O", 0.6612, 0.951, 0.6809], ["Ba", 0.6526, 0.9316, 0.7396], ["O", 0.9683, 0.7643, 0.7064], ["O", 0.5682, 0.1643, 0.9023], ["Ba", 0.4627, 0.416, 0.9401], ["O", 0.7281, 0.9294, 0.8169], ["Ba", 0.4064, 0.5615, 0.7695], ["Ba", 0.495, 0.6071, 0.8566], ["O", 0.3936, 0.2217, 0.5842], ["Ba", 0.08, 0.152, 0.9401], ["Ba", 0.9436, 0.5409, 0.6781], ["Ba", 0.1889, 0.1277, 0.6139], ["Ba", 0.3451, 0.011, 0.932], ["Ba", 0.765, 0.2561, 0.9396], ["O", 0.8307, 0.8014, 0.9071], ["O", 0.9587, 0.1851, 0.8246], ["Ba", 0.2787, 0.8161, 0.61], ["O", 0.0644, 0.7317, 0.6449], ["O", 0.8274, 0.1792, 0.588], ["Ba", 0.8633, 0.9935, 0.8657], ["O", 0.9657, 0.0034, 0.7918], ["O", 0.0108, 0.6817, 0.7747], ["Si", 0.2056, 0.208, 0.8786], ["O", 0.3888, 0.3085, 0.7785], ["O", 0.1409, 0.0538, 0.8643], ["O", 0.7483, 0.3157, 0.7206], ["O", 0.5054, 0.2541, 0.819], ["Ba", 0.8919, 0.1547, 0.6749], ["O", 0.3597, 0.9974, 0.7086], ["Ba", 0.2378, 0.7817, 0.7415], ["Ba", 0.4147, 0.8346, 0.6763], ["Si", 0.8642, 0.0618, 0.8028], ["Ba", 0.7065, 0.9553, 0.6154], ["Ba", 0.6645, 0.8621, 0.9371], ["O", 0.3373, 0.6455, 0.5873], ["Ba", 0.9632, 0.3069, 0.742], ["O", 0.1575, 0.5588, 0.7011], ["O", 0.3475, 0.4938, 0.6846], ["O", 0.6088, 0.5483, 0.8948], ["Si", 0.1028, 0.6812, 0.8003], ["Si", 0.5238, 0.3755, 0.7982], ["O", 0.2126, 0.3831, 0.963], ["Ba", 0.0781, 0.7721, 0.8629], ["O", 0.2316, 0.7704, 0.9025], ["O", 0.8031, 0.3107, 0.6491], ["O", 0.4713, 0.9265, 0.8752], ["O", 0.9117, 0.0812, 0.7209], ["Ba", 0.7601, 0.7853, 0.6801], ["O", 0.5289, 0.6531, 0.9739], ["O", 0.1729, 0.3153, 0.5881], ["Ba", 0.776, 0.5587, 0.7371], ["O", 0.9381, 0.9812, 0.6457], ["O", 0.6703, 0.5001, 0.5715], ["Si", 0.7727, 0.663, 0.8882]]}, "definitions": "The barrier for holes is the channel's valence edge less the insulator's, and that for electrons is the insulator's conduction edge less the channel's. By our own rule, the glass's valence edge passes over one filled level for every 20 anions, which in oxides usually puts it 0.2 to 0.7 eV under the highest, and with nitrogen can put it further. Its conduction edge passes over up to as many empty levels that are spread over fewer than ten atoms.", "run_times": ["r²SCAN and HSE06 on the channel's crystal (4 atoms): 11 s on 16 vCPUs (Intel Xeon).", "melt, quench and vibrations of the glass with PET-MAD, 6 runs (99 atoms): 1,339 to 1,842 s each on 4 vCPUs (AMD EPYC).", "r²SCAN relaxation of the glass in the DFT code, 6 runs (99 atoms): 392 to 1,253 s each on 16 vCPUs (Intel Xeon).", "levels of the glass in the DFT code, once with HSE06 and twice with dielectric-dependent PBE0, 6 runs (99 atoms): 491 to 1,026 s each on 16 vCPUs (Intel Xeon).", "melt and quench of the insulator on the channel with PET-MAD, 10 runs (276 atoms): 1,271 to 3,115 s each on 16 vCPUs (AMD EPYC).", "r²SCAN relaxation of the stack in the DFT code, 10 runs (366 atoms): 627 to 1,611 s each on 16 vCPUs (Intel Xeon)."]}